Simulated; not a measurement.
{"what": "The least recoil energy that knocks Al off a surface, as in sputtering and in the ion step of plasma atomic layer etching", "surface": "fluorinated α-Al₂O₃(0001), with 15.3 bridging F per nm²", "kick": "It's given to the Al atom, 50° from the outward normal, towards one azimuth that was drawn at random from those with no atom straight ahead.", "series": "Other records change the material, its ending, the modifier, its coverage, the kicked atoms or the angle.", "method": "Born–Oppenheimer molecular dynamics in plane-wave PAW DFT, with r²SCAN in VASP, a cutoff of 400 eV and no dipole correction. It has Γ alone, Gaussian smearing of 0.08 eV, whose free energy it follows, and the PAW files Al, F and O.", "search": "The kicked atoms are given one common velocity, and the rest start still, at 0 K. Velocity Verlet moves them on VASP's forces, with no thermostat and a time step that keeps each move under about 0.1 Å. As bonds stretch, the electrons are solved again from spin-polarised starts, and a lower state is taken. A trial near the threshold then goes back to about where that state became the lower. The energy that it still gains is added to the outward motion of the kicked atoms and their ligands. A trial ends once the leading atom has turned back, or has come clear, with whatever it carries, by 2.5 Å more than the covalent radii's sum and at least 4 Å, or by 0.8 Å less once it's over the whole slab and pulled by under 0.2 eV/Å. One that does neither in 1.6 ps or 700 steps, or that nears the slab's next image, counts as not leaving. One that is clear counts as leaving if it has energy to spare. That is its kinetic energy along the normal, less the binding that remains and the numerical drift of the total energy, of which a hot molecule, or one with atoms that weren't kicked, is charged only its rise's share. The binding comes from the slab and the fragment calculated apart, each neutral and as it stands. Kicks are tried until one that takes it off and one that doesn't lie within 6%. That assumes that a stronger kick never does less, which can fail where the atom runs into others or can take them with it. Where that seemed likely, a weaker kick was tried too.", "limits": "This is one site and one direction, and counts only the first flight. What leaves is taken to be neutral, and the electrons stay in their lowest state that was found. Their total spin is free to change, which a real flight may be too quick for, and would then cost more. There are no vibrations, which would spread the threshold, and no spin–orbit coupling, which would lower it for a heavy open-shell atom. It isn't the ion energy at which sputtering begins, since an ion passes on only part of its energy, and that has to be turned outwards.", "check_against_measurements": "Three thresholds in r²SCAN were checked against electron-beam damage. A threshold's largest part is the energy to free an atom, which was checked by 24 elements' cohesive energies, without zero-point or spin–orbit terms. In r²SCAN those are a mean of 0.36 eV (6%) off, and the differences between elements 0.51 eV (25%), of which 94% have the right sign. The three thresholds meet the marks that were set beforehand, and those differences miss theirs, of 20%. Neither check has a surface of this sort, so it's unchecked.", "slab": "Al₄₂F₄₂O₄₂, over 137 Å². The slab was cut from the bulk crystal, with 4 Al–O₃–Al layers, of which the lowest is held. Each outer Al and its three O were replaced by three F. Its back has the same ending, which is held too. Its lattice is r²SCAN+rVV10's, from our DFT code. Its free atoms were relaxed in r²SCAN in VASP, to a largest force of 0.02 eV/Å.", "threshold_in_r²SCAN": {"eV": 21.8, "between_eV": [21.74, 22.93], "found": "where the spare energy vanishes, by interpolation", "the_Al_leaves_just_above_it_as": "AlF₃"}, "the_kicked_atoms": {"about": "In r²SCAN, before the kick. Bonds are judged by distance, up to 1.25 times the covalent radii's sum, but none is counted between a compound's cations, and only one for an H on a non-metal. Bader's charges scatter by about 0.1 e between like atoms.", "kicked_mass_Da": 27.0, "depth_of_the_Al_under_the_highest_atom_Å": 0.84, "bonds_to_the_rest_Å": {"Al–O": [1.92, 1.92, 1.92], "Al–F": [1.76, 1.76, 1.76]}, "in_the_way": "Going straight, a kicked Al would pass 1.26 Å from F 109. They're 1.76 Å apart at rest, and their covalent radii sum to 1.78. That atom is carried off too.", "Bader_charges_e": {"the_kicked_Al": 2.52, "mean_of_the_atoms_that_hold_it": {"F": -0.86, "O": -1.66}}, "the_slab's_gap_on_these_k_points_eV": 7.76}, "frozen_removal_energy": {"about": "The energy to take the kicked atoms far away with every atom frozen, theirs and the slab's, as single points on the r²SCAN structure. The slab and the free atoms are each neutral, and each the lowest that a few starting spins led to. The other methods start from r²SCAN's electronic states, and only rVV10 has long-range dispersion. Nothing relaxes, so it's more than a desorption energy.", "eV": {"r²SCAN": 19.0, "r²SCAN+rVV10": 19.16, "PBEsol": 18.35, "RPBE": 16.65, "HSE06": 19.45}, "the_methods": "agree that it costs energy", "spread_eV": 2.8, "spread_%_of_r²SCAN's": 14.7, "moments_in_r²SCAN_μB": {"free Al": 1, "the slab that is left": 3.0}}, "trials_in_r²SCAN": [{"kick_eV": 19.53, "outcome": "the Al turned back", "after_fs": 167, "steps_calculated": 87, "highest_rise_Å": 2.56, "drift_of_the_total_energy_%_of_the_kick": 1.9}, {"kick_eV": 21.74, "outcome": "AlF₃ comes clear, but would fall back", "after_fs": 253, "steps_calculated": 147, "highest_rise_Å": 4.33, "kinetic_energy_along_the_normal_eV": 0.35, "binding_that_remains_eV": 0.21, "spare_eV": -0.03, "drift_of_the_total_energy_%_of_the_kick": 2.4}, {"kick_eV": 22.93, "outcome": "AlF₃ leaves", "after_fs": 237, "steps_calculated": 146, "highest_rise_Å": 5.25, "kinetic_energy_along_the_normal_eV": 1.51, "binding_that_remains_eV": -0.07, "spare_eV": 1.4, "drift_of_the_total_energy_%_of_the_kick": 2.0}, {"kick_eV": 24.19, "outcome": "AlF₃ leaves", "after_fs": 229, "steps_calculated": 153, "highest_rise_Å": 5.0, "kinetic_energy_along_the_normal_eV": 1.51, "binding_that_remains_eV": -0.04, "spare_eV": 1.48, "gained_by_changes_of_spin_state_eV": 0.05, "drift_of_the_total_energy_%_of_the_kick": 0.8}, {"kick_eV": 26.92, "outcome": "AlF₃ leaves", "after_fs": 314, "steps_calculated": 206, "highest_rise_Å": 5.04, "kinetic_energy_along_the_normal_eV": 0.21, "binding_that_remains_eV": 0.11, "spare_eV": 0.15, "gained_by_changes_of_spin_state_eV": 0.04, "drift_of_the_total_energy_%_of_the_kick": -0.7}, {"kick_eV": 28.75, "outcome": "AlF leaves", "after_fs": 118, "steps_calculated": 102, "highest_rise_Å": 4.44, "kinetic_energy_along_the_normal_eV": 2.0, "binding_that_remains_eV": 0.89, "spare_eV": 1.23, "gained_by_changes_of_spin_state_eV": 0.12, "drift_of_the_total_energy_%_of_the_kick": -0.9}, {"kick_eV": 30.33, "outcome": "AlF leaves", "after_fs": 105, "steps_calculated": 94, "highest_rise_Å": 4.57, "kinetic_energy_along_the_normal_eV": 2.79, "binding_that_remains_eV": 0.81, "spare_eV": 2.12, "gained_by_changes_of_spin_state_eV": 0.03, "drift_of_the_total_energy_%_of_the_kick": -0.8}, {"kick_eV": 34.75, "outcome": "Al, with two separate F behind it, leaves", "after_fs": 102, "steps_calculated": 105, "highest_rise_Å": 6.19, "kinetic_energy_along_the_normal_eV": 3.63, "binding_that_remains_eV": 1.65, "spare_eV": 2.11, "gained_by_changes_of_spin_state_eV": 0.04, "drift_of_the_total_energy_%_of_the_kick": -0.4}, {"kick_eV": 41.85, "outcome": "Al leaves", "after_fs": 60, "steps_calculated": 85, "highest_rise_Å": 5.22, "kinetic_energy_along_the_normal_eV": 8.26, "binding_that_remains_eV": 3.31, "spare_eV": 5.02, "gained_by_changes_of_spin_state_eV": 0.03, "drift_of_the_total_energy_%_of_the_kick": -0.2}], "the_slowest_flight_that_left": {"about": "In r²SCAN, after the kick of 22.93 eV. The rise, the kinetic energy and the pull are along the normal, for the centre of mass of the kicked atoms with any ligands that hung on them, less any that have broken away. Their moment is that within the PAW spheres, which hold only part of it.", "columns": ["fs", "rise_Å", "kinetic_energy_eV", "the_cell's_potential_energy_eV", "pull_back_eV_per_Å", "moment_μB"], "rows": [[6.71, 0.52, 6.36, 6.31, 9.21, 0.0], [15.31, 1.02, 3.82, 6.61, 3.18, 0.0], [25.95, 1.51, 2.38, 12.95, 0.53, 0.0], [40.25, 2.03, 0.96, 14.42, 4.83, 0.0], [77.51, 2.52, 0.31, 12.58, 0.66, 0.0], [113.52, 3.02, 2.3, 13.93, -3.95, 0.0], [124.73, 3.52, 2.54, 12.42, 3.98, 0.0], [137.68, 4.01, 1.42, 12.34, 6.18, 0.0], [157.06, 4.51, 1.7, 15.83, 0.59, 0.0], [227.18, 5.0, 0.4, 15.42, -4.81, 0.0]], "hardest_pull_eV_per_Å": 9.61, "at_a_rise_of_Å": 0.46, "as_AlF₃_comes_clear": {"angle_from_the_normal_deg": 26, "kinetic_energy_of_its_sideways_motion_eV": 0.36, "kinetic_energy_of_its_rotation_and_vibration_eV": 3.32, "kinetic_energy_of_the_slab_eV": 4.07, "largest_move_of_an_atom_of_the_slab_Å": 0.59}}, "least_energy_of_a_particle_that_could_give_the_kick": {"about": "By the kinematics of one elastic head-on collision, from the r²SCAN threshold. They hold only for one direct hit from behind the atom, as by an electron that has crossed a thin foil, and aren't thresholds for a plasma's ions.", "an_ion_eV": {"He": 48.4, "Ne": 22.2, "Ar": 22.6, "Kr": 29.5, "Xe": 38.5}, "an_electron_keV": 220.0}, "tests_of_the_method": {"The frozen removal energy in r²SCAN on a shifted 2×2 mesh": {"eV": 19.01, "difference_eV": 0.0, "difference_%": 0.0}}, "structure": {"about": "In Å, with atoms counted from 0.", "cell": [[12.576, 0.0, 0.0], [-6.288, 10.891, 0.0], [0.0, 0.0, 20.3]], "symbols": ["F", "F", "F", "F", "F", "F", "F", "F", "F", "F", "F", "F", "F", "F", "F", "F", "F", "F", "F", "F", "F", "Al", "Al", "Al", "Al", "Al", "Al", "Al", "Al", "Al", "Al", "Al", "Al", "Al", "Al", "O", "O", "O", "O", "O", "O", "O", "O", "O", "O", "O", "O", "O", "O", "O", "O", "O", "O", "O", "O", "O", "Al", "Al", "Al", "Al", "Al", "Al", "Al", "Al", "Al", "Al", "Al", "Al", "Al", "Al", "O", "O", "O", "O", "O", "O", "O", "O", "O", "O", "O", "O", "O", "O", "O", "O", "O", "O", "O", "O", "O", "Al", "Al", "Al", "Al", "Al", "Al", "Al", "Al", "Al", "Al", "Al", "Al", "Al", "Al", "F", "F", "F", "F", "F", "F", "F", "F", "F", "F", "F", "F", "F", "F", "F", "F", "F", "F", "F", "F", "F"], "positions": [[10.91, 0.64, 2.0], [2.077, 10.684, 2.0], [-0.618, 2.905, 2.0], [9.472, 2.679, 2.0], [0.489, 5.791, 2.0], [-2.563, 5.307, 2.0], [4.082, 8.903, 2.0], [4.981, 4.235, 2.0], [-1.516, 7.573, 2.0], [-4.002, 7.347, 2.0], [5.521, 6.863, 2.0], [2.975, 6.017, 2.0], [6.568, 9.129, 2.0], [-0.409, 10.459, 2.0], [1.928, 3.751, 2.0], [-3.462, 9.975, 2.0], [7.466, 4.461, 2.0], [6.419, 2.195, 2.001], [1.03, 8.419, 2.001], [3.873, 1.349, 2.001], [1.388, 1.123, 2.001], [3.594, 10.373, 2.824], [4.492, 5.705, 2.824], [0.001, 7.261, 2.824], [-4.49, 8.817, 2.824], [8.984, 4.149, 2.824], [5.391, 1.038, 2.824], [0.899, 2.593, 2.824], [10.78, 2.075, 3.151], [-2.694, 6.742, 3.152], [5.39, 8.298, 3.151], [1.798, 5.186, 3.152], [0.899, 9.854, 3.152], [2.696, 0.519, 3.151], [6.289, 3.631, 3.152], [4.215, 7.147, 4.065], [2.286, 2.112, 4.066], [7.873, 3.188, 4.066], [6.975, 7.856, 4.065], [9.605, 0.924, 4.065], [4.28, 0.077, 4.066], [-0.212, 1.632, 4.065], [-4.767, 10.259, 4.066], [-1.11, 6.3, 4.065], [2.483, 9.412, 4.065], [0.622, 4.035, 4.066], [-0.276, 8.703, 4.065], [5.114, 2.48, 4.065], [10.371, 3.668, 4.065], [4.981, 9.891, 4.065], [5.879, 5.224, 4.065], [6.778, 0.556, 4.066], [-3.103, 8.335, 4.065], [1.388, 6.78, 4.065], [8.707, 5.591, 4.065], [3.382, 4.744, 4.066], [8.085, 1.556, 4.882], [-0.898, 4.668, 4.882], [2.695, 7.779, 4.882], [3.594, 3.112, 4.882], [-1.796, 9.335, 4.882], [0.001, 0.0, 4.882], [7.187, 6.224, 4.882], [8.983, 4.149, 5.424], [0.001, 7.261, 5.425], [5.39, 1.038, 5.424], [0.899, 2.594, 5.424], [4.492, 5.705, 5.424], [3.594, 10.372, 5.424], [-4.491, 8.817, 5.424], [0.214, 5.628, 6.242], [-2.285, 5.15, 6.242], [1.112, 0.961, 6.242], [6.565, 9.448, 6.242], [2.972, 6.336, 6.242], [9.197, 2.517, 6.242], [-1.52, 7.892, 6.242], [5.799, 6.706, 6.242], [11.189, 0.483, 6.242], [-0.684, 10.296, 6.242], [3.87, 1.669, 6.242], [-0.622, 3.225, 6.242], [3.807, 8.74, 6.242], [1.308, 8.262, 6.242], [6.697, 2.039, 6.242], [2.206, 3.594, 6.242], [8.361, 0.113, 6.242], [-3.184, 9.818, 6.242], [4.706, 4.073, 6.242], [7.463, 4.781, 6.242], [8.299, 7.184, 6.242], [10.78, 2.075, 7.163], [1.797, 5.187, 7.163], [-2.694, 6.742, 7.163], [2.696, 0.519, 7.163], [5.391, 8.298, 7.164], [0.899, 9.854, 7.164], [6.289, 3.631, 7.163], [3.594, 3.112, 7.476], [-0.897, 4.668, 7.476], [2.695, 7.78, 7.476], [-1.796, 9.335, 7.476], [8.085, 1.556, 7.476], [0.001, 0.0, 7.475], [7.187, 6.223, 7.476], [3.107, 4.581, 8.311], [-1.926, 3.512, 8.31], [0.618, 4.355, 8.311], [-2.825, 8.179, 8.31], [2.565, 1.956, 8.31], [1.667, 6.624, 8.311], [-1.384, 6.137, 8.31], [-4.772, 10.578, 8.311], [9.601, 1.243, 8.31], [4.211, 7.467, 8.311], [5.26, 9.735, 8.31], [-0.281, 9.022, 8.311], [7.057, 0.4, 8.311], [-2.283, 10.804, 8.311], [-0.486, 1.469, 8.311], [2.209, 9.248, 8.311], [6.7, 7.692, 8.311], [5.109, 2.799, 8.311], [7.598, 3.025, 8.311], [8.702, 5.911, 8.31], [6.158, 5.068, 8.311]], "held_atoms": [0, 1, 2, 3, 4, 5, 6, 7, 8, 9, 10, 11, 12, 13, 14, 15, 16, 17, 18, 19, 20, 21, 22, 23, 24, 25, 26, 27], "kicked_atoms": [98], "direction_of_the_kick": [0.17, -0.747, 0.643], "moves_of_over_0.2_Å_by_the_end_of_the_trial_at_22.93_eV": {"Al 59": [0.0, -0.01, 0.22], "Al 92": [0.25, -0.27, 0.14], "Al 94": [-0.02, 0.04, -0.22], "Al 95": [0.2, -0.11, 0.15], "Al 98": [2.06, -3.47, 5.25], "Al 104": [0.03, -0.17, 0.18], "F 105": [0.23, -0.32, 0.03], "F 109": [2.04, -1.02, 6.1], "F 110": [0.28, -0.23, 0.07], "F 112": [0.24, 0.26, -0.02], "F 114": [0.14, 0.11, 0.1], "F 115": [0.53, -0.13, 0.24], "F 116": [-0.19, 0.08, 0.08], "F 118": [2.7, -0.34, 3.19], "F 120": [-0.14, -0.2, 0.15], "F 121": [0.14, -0.16, 0.2], "F 122": [-0.22, -4.49, 5.28], "F 123": [-0.2, -0.13, 0.1], "F 124": [0.18, -0.07, 0.07]}}, "run_times": ["r²SCAN relaxation in VASP (126 atoms): 277 s on 32 vCPUs (AMD EPYC).", "single point in VASP (r²SCAN), 13 runs (122 to 126 atoms): 96 to 2,054 s each on 32 vCPUs (AMD EPYC, Intel Xeon).", "single points of a free atom or molecule in VASP, in several spin states (r²SCAN), 8 runs (1 to 4 atoms): 30 to 294 s each on 16 vCPUs (AMD EPYC, Intel Xeon).", "a leg of a r²SCAN trajectory in VASP, 40 runs (126 atoms): 858 to 6,996 s each on 32 vCPUs (AMD EPYC, Intel Xeon).", "single points in VASP (r²SCAN, r²SCAN+rVV10, PBEsol, RPBE), 2 runs (125 to 126 atoms): 263 to 269 s each on 32 vCPUs (AMD EPYC, Intel Xeon).", "single points of a free atom or molecule in VASP, in several spin states (r²SCAN, r²SCAN+rVV10, PBEsol, RPBE) (1 atoms): 40 s on 16 vCPUs (AMD EPYC).", "r²SCAN single point in VASP, with Bader's charges by critic2 (126 atoms): 146 s on 32 vCPUs (AMD EPYC).", "single points in VASP (r²SCAN, HSE06), 2 runs (125 to 126 atoms): 873 to 1,165 s each on 32 vCPUs (AMD EPYC).", "single points of a free atom or molecule in VASP, in several spin states (r²SCAN, HSE06) (1 atoms): 40 s on 16 vCPUs (AMD EPYC)."]}